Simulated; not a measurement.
{"formula": "Rb2NaOBr", "space_group": "P4/mmm", "property": "spin–orbit splittings at the band edges", "method": {"name": "r²SCAN with spin–orbit coupling", "program": "dft", "known_error": "In our tests on 11 semiconductors with no atom heavier than tellurium, r²SCAN's split-off energies were typically 5% under the measured ones (in Carrier and Wei, arXiv:cond-mat/0403409), while its gaps are usually too narrow, and its spin splittings have had only one test against measurement (Sakano et al., arXiv:1205.3005)."}, "notes": ["The bands, and so the gap, were made self-consistent with spin–orbit coupling, with no atom moved.", "The crystal has an inversion, which with time reversal keeps every level twofold, so no band's spins are split.", "The remaining notes are on the crystal's structure and ground state.", "The gap in r²SCAN+rVV10 is typically 20 to 30% too narrow, by our tests."], "structure": {"cell": {"a": 5.598, "c": 4.406}, "sites": [["Rb", "2e", 0, 0.5, 0.5], ["Na", "1a", 0, 0, 0], ["O", "1b", 0, 0, 0.5], ["Br", "1c", 0.5, 0.5, 0]], "relaxed_in": "r²SCAN+rVV10", "starting_structure": "a calculated one from the Alexandria database"}, "values": {"r²SCAN_gap_without_the_coupling_eV": 1.42, "r²SCAN_gap_with_the_coupling_eV": 1.42, "valence_top_at": "Z", "conduction_bottom_at": "Γ", "valence_spin_splitting_meV": 0, "valence_spin_splitting_coefficient_α_eV_Å": 0, "conduction_spin_splitting_meV": 0, "conduction_spin_splitting_coefficient_α_eV_Å": 0}, "ground_state": {"method": "r²SCAN+rVV10", "program": "dft", "energy_above_hull_meV_per_atom": 61, "magnetic_order": "none"}, "notes_on_the_results": {"notes": ["Without the coupling, neither edge is a threefold level that lies clear of the other bands, so no split-off energy is given."]}, "run_times": {"this_property": ["r²SCAN single point, 2 runs (5 atoms): 8 s (72 k-points) and 9 s (300 k-points) on 4 vCPUs (Intel Xeon).", "r²SCAN single point with band energies, 2 runs (5 atoms, 72 k-points): 8 s (bands at 16 k-points) and 11 s (bands at 61 k-points) on 4 vCPUs (Intel Xeon).", "r²SCAN+SOC single point with band energies (5 atoms, 72 k-points, with a search for the band edges over many further k-points): 6 s on 16 vCPUs (Intel Xeon).", "Together these used 4.0 vCPU-minutes."]}}